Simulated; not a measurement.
{"formula": "LaPd2Ga2", "space_group": "P4/nmm", "property": "shifts of the vibrations at Γ with pressure", "method": {"name": "harmonic modes at Γ, from force constants by perturbation theory in r²SCAN, in cells with 2% less and more volume, with the shape and atoms relaxed", "program": "The DFT code, with our own scripts for the modes and their slopes", "known_error": "In our only test on a metal, Sb, the slope was nearly twice the measured one, while in 14 insulators without moments, half of 62 measured slopes, all under 10 cm⁻¹ per GPa, were met within 0.4."}, "notes": ["A Grüneisen parameter is −d ln ν/d ln V, and a slope is that times the frequency over the bulk modulus, both at zero pressure and 0 K.", "Under 50 cm⁻¹ neither a Grüneisen parameter nor a slope counts as a value, since a small error in the forces can change them much.", "In our tests, two codes' Grüneisen parameters differed by up to 0.15 for lines above 170 cm⁻¹, and mostly by up to 0.4 for those from 90 to 150, and none under 90 was compared. For a line near 90 cm⁻¹ that pressure softens fast, they were −5.9 and −4.4.", "In our tests on 20 non-magnetic metals in r²SCAN, 1.5 times the k-points along each axis changed the highest line's Grüneisen parameter by 3% or less in 18, and by 10 and 14% in the other two.", "The k-points can move a metal's low modes far: in our tests a denser mesh raised one by half in one metal, and made a large imaginary one real in another."], "caution": "Some of these results are doubtful; see the notes after them.", "structure": {"origin_choice": 2, "cell": {"a": 4.426, "c": 10.01}, "sites": [["La", "2c", 0.25, 0.25, 0.2508], ["Pd", "2a", 0.75, 0.25, 0], ["Pd", "2c", 0.25, 0.25, 0.6284], ["Ga", "2b", 0.75, 0.25, 0.5], ["Ga", "2c", 0.25, 0.25, 0.8779]], "relaxed_in": "r²SCAN", "starting_structure": "a calculated one from the Materials Project"}, "values": {"highest_mode_slope_cm-1_per_GPa": 4.8, "highest_mode_gruneisen_parameter": 2.47, "least_gruneisen_parameter_of_modes_from_50_cm-1": 1.3, "modes": [{"frequency_cm-1": 48, "symmetry": "Eg", "allowed_in": "Raman", "gruneisen_parameter": null, "slope_cm-1_per_GPa": null, "kinetic_energy_and_motion": "Pd 63%, Ga 32%"}, {"frequency_cm-1": 58, "symmetry": "Eg", "allowed_in": "Raman", "gruneisen_parameter": 1.3, "slope_cm-1_per_GPa": 0.7, "kinetic_energy_and_motion": "Pd 45%, Ga 31%, La 24%"}, {"frequency_cm-1": 61, "symmetry": "Eu", "allowed_in": "infrared", "gruneisen_parameter": 1.3, "slope_cm-1_per_GPa": 0.8, "kinetic_energy_and_motion": "Pd 66%, Ga 34%"}, {"frequency_cm-1": 83, "symmetry": "Eg", "allowed_in": "Raman", "gruneisen_parameter": 2.2, "slope_cm-1_per_GPa": 1.7, "kinetic_energy_and_motion": "La 68%, Pd 28%"}, {"frequency_cm-1": 94, "symmetry": "B1g", "allowed_in": "Raman", "gruneisen_parameter": 3.1, "slope_cm-1_per_GPa": 2.8, "kinetic_energy_and_motion": "Pd 99%"}, {"frequency_cm-1": 95, "symmetry": "A1g", "allowed_in": "Raman", "gruneisen_parameter": 2.3, "slope_cm-1_per_GPa": 2.0, "kinetic_energy_and_motion": "La 92%"}, {"frequency_cm-1": 99, "symmetry": "Eu", "allowed_in": "infrared", "gruneisen_parameter": 2.6, "slope_cm-1_per_GPa": 2.4, "kinetic_energy_and_motion": "La 70%, Pd 25%"}, {"frequency_cm-1": 104, "symmetry": "A2u", "allowed_in": "infrared", "gruneisen_parameter": 2.5, "slope_cm-1_per_GPa": 2.4, "kinetic_energy_and_motion": "La 63%, Pd 28%"}, {"frequency_cm-1": 119, "symmetry": "A1g", "allowed_in": "Raman", "gruneisen_parameter": 1.9, "slope_cm-1_per_GPa": 2.1, "kinetic_energy_and_motion": "Pd 70%, Ga 23%"}, {"frequency_cm-1": 119, "symmetry": "A2u", "allowed_in": "infrared", "gruneisen_parameter": 1.9, "slope_cm-1_per_GPa": 2.1, "kinetic_energy_and_motion": "Pd 67%, Ga 28%"}, {"frequency_cm-1": 139, "symmetry": "B1g", "allowed_in": "Raman", "gruneisen_parameter": 2.1, "slope_cm-1_per_GPa": 2.7, "kinetic_energy_and_motion": "Ga 99%"}, {"frequency_cm-1": 163, "symmetry": "A2u", "allowed_in": "infrared", "gruneisen_parameter": 1.9, "slope_cm-1_per_GPa": 3.0, "kinetic_energy_and_motion": "Ga 66%, Pd 30%"}, {"frequency_cm-1": 177, "symmetry": "Eu", "allowed_in": "infrared", "gruneisen_parameter": 2.23, "slope_cm-1_per_GPa": 3.7, "kinetic_energy_and_motion": "Ga 64%, Pd 36%"}, {"frequency_cm-1": 192, "symmetry": "Eu", "allowed_in": "infrared", "gruneisen_parameter": 1.89, "slope_cm-1_per_GPa": 3.4, "kinetic_energy_and_motion": "Ga 69%, Pd 30%"}, {"frequency_cm-1": 195, "symmetry": "Eg", "allowed_in": "Raman", "gruneisen_parameter": 2.3, "slope_cm-1_per_GPa": 4.2, "kinetic_energy_and_motion": "Ga 66%, Pd 33%"}, {"frequency_cm-1": 200, "symmetry": "Eg", "allowed_in": "Raman", "gruneisen_parameter": 2.1, "slope_cm-1_per_GPa": 3.9, "kinetic_energy_and_motion": "Ga 67%, Pd 31%"}, {"frequency_cm-1": 206, "symmetry": "A1g", "allowed_in": "Raman", "gruneisen_parameter": 2.52, "slope_cm-1_per_GPa": 4.9, "kinetic_energy_and_motion": "Ga 74%, Pd 26%"}, {"frequency_cm-1": 209, "symmetry": "A2u", "allowed_in": "infrared", "gruneisen_parameter": 2.47, "slope_cm-1_per_GPa": 4.8, "kinetic_energy_and_motion": "Ga 68%, Pd 31%"}], "bulk_modulus_GPa": 107, "percent_change_of_axes_for_1_percent_of_volume": {"a": 0.38, "c": 0.24}}, "ground_state": {"method": "r²SCAN", "program": "dft", "energy_above_hull_meV_per_atom": 0, "magnetic_order": "none"}, "notes_on_the_results": {"notes": ["If it's really a metal, free electrons largely hide the infrared lines.", "A separate calculation of its harmonic spectrum, by frozen waves, found no imaginary mode at its own wavevectors.", "The remaining notes are on the crystal's structure and ground state.", "Learned potentials relaxed some other structures of this formula and put them higher, and DFT didn't calculate them, so one may still be lower."]}, "run_times": {"this_property": ["r²SCAN relaxation in a fixed cell, 5 runs (10 atoms, 432 k-points): from 12 s (1 step) to 15 s (3 steps) on 16 vCPUs (AMD EPYC), summing to 68 s.", "r²SCAN DFPT Γ-point phonons with their ground state, 3 runs (10 atoms, 432 k-points): 7.5 to 8.6 min each on 16 vCPUs (AMD EPYC), summing to 24 min.", "Together these used 6.8 vCPU-hours."]}}